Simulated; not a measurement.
{"material": "amorphous Al₀.₅Ge₀.₅O₁.₅N₀.₁₇ on GaN", "family": "amorphous insulators on GaN and silicon carbide", "design": {"channel": "GaN", "host": "Al", "guest": "Ge", "share": 0.5, "nitrogen": 0.1}, "what": "one cell of amorphous Al₀.₅Ge₀.₅O₁.₅N₀.₁₇", "formula": "Al23Ge23N7O70", "method": "Quenched from the melt with the learned potential PET-MAD, which also gave the vibrations, and relaxed with its cell in r²SCAN (our DFT code). The gap with vibrations is from one snapshot, so its difference from the gap at rest is noisy. A gap is at Γ. It passes over one filled level for every 20 anions, and up to as many empty ones that are spread over fewer than ten atoms. The optical permittivity is from r²SCAN in VASP.", "check_against_measurements": {"summary": "Barriers for holes were compared with 18 photoemission values from three groups, mostly of simple oxides on GaN. A change of insulator within one group's values was 0.63 eV off, against 1.03 eV for predicting no change, but among the metal oxides alone it was hardly better than predicting no change. Barriers for electrons failed the same check (1.6 eV off, no better than no change), and oxynitrides, the interface's own dipole and the other properties are unchecked.", "properties": {"barrier for holes": {"bar": "missed, with an error in a change of 0.63 eV, where 0.5 was allowed and predicting no change gives 1.03", "least_change_taken_as_resolved": "0.65 eV"}}, "failed": {"barrier for electrons": "an error in a change of 1.63 eV, against a bar of 0.50 and 1.60 for predicting no change"}}, "known_limit": "Against 12 measured cases on GaN and SiC, ten of this method's conduction edges were within about 0.8 eV, as often high as low. MgO's was about 3 eV too low, and that of an oxide of Al and Ti 1.5 eV too high. So a change in the barrier for electrons between insulators was no better than predicting none.", "caveats": ["By our own rule, a cell is partly crystallised if its cations' strongest Bragg peak is over half a perfect crystal's. Glassy ones have 0.15 to 0.4 of it, and some lie between.", "The hybrid's gaps of these glasses can miss those of real films by about 2 eV either way. Silica's is 9.9 eV against a measured 8.9 (Afanas'ev and Stesmans, 2000), and MgO's barriers on GaN are 2.3 eV for holes and 0.1 for electrons, against a measured 1.2 and 2.8 (Supardan and colleagues, 2019)."], "quench_ps": 14.7, "partly_crystallised": false, "density_g_cm3": 3.423, "optical_permittivity_zz": 2.744, "gap_ev": {"r2scan": 3.302, "hse06": 4.491, "dielectric_dependent_pbe0": 6.42, "dielectric_dependent_pbe0_with_vibrations": 5.803}, "cations": {"Al": {"anions_around": 4.217, "median_bond_angstrom": 1.801}, "Ge": {"anions_around": 4.043, "median_bond_angstrom": 1.769}}, "largest_force_left_ev_angstrom": 0.01, "structure_from_learned_potential": {"lattice_angstrom": [[11.94, 0.0, 0.0], [0.0, 11.94, 0.0], [0.0, 0.0, 11.94]], "sites_fractional": [["O", 0.366, 0.7147, 0.5295], ["O", 0.0829, 0.0146, 0.4403], ["O", 0.1111, 0.6791, 0.247], ["Ge", 0.6322, 0.2126, 0.8983], ["Ge", 0.9516, 0.0682, 0.4672], ["Al", 0.4258, 0.0235, 0.382], ["Al", 0.7343, 0.4019, 0.023], ["O", 0.8993, 0.3558, 0.6491], ["N", 0.5531, 0.7814, 0.1291], ["O", 0.043, 0.7863, 0.5288], ["Ge", 0.9636, 0.6649, 0.0084], ["Al", 0.6082, 0.2041, 0.1536], ["Ge", 0.4954, 0.7042, 0.7568], ["Ge", 0.9694, 0.4075, 0.9295], ["O", 0.0204, 0.8861, 0.7518], ["O", 0.8616, 0.0694, 0.36], ["Al", 0.6301, 0.4306, 0.7598], ["O", 0.7413, 0.1185, 0.9155], ["Al", 0.7324, 0.6432, 0.6531], ["O", 0.4929, 0.1684, 0.9019], ["O", 0.3164, 0.0639, 0.833], ["Al", 0.4072, 0.4561, 0.7668], ["Al", 0.8993, 0.2806, 0.1618], ["O", 0.9602, 0.5959, 0.4114], ["Al", 0.54, 0.5663, 0.9773], ["Ge", 0.3497, 0.8384, 0.5925], ["Al", 0.4797, 0.4268, 0.5196], ["Ge", 0.016, 0.8729, 0.9093], ["O", 0.2337, 0.4759, 0.8167], ["O", 0.9989, 0.1383, 0.7474], ["O", 0.8149, 0.4073, 0.1498], ["O", 0.0461, 0.3503, 0.8188], ["Al", 0.1087, 0.2213, 0.0838], ["O", 0.4324, 0.58, 0.076], ["O", 0.8007, 0.1738, 0.1509], ["O", 0.1804, 0.2695, 0.4296], ["O", 0.801, 0.9681, 0.7574], ["Al", 0.7824, 0.8919, 0.6257], ["O", 0.3994, 0.5989, 0.7365], ["O", 0.8358, 0.3866, 0.4152], ["O", 0.353, 0.3142, 0.7844], ["O", 0.8998, 0.9831, 0.5801], ["Al", 0.2304, 0.7609, 0.2603], ["Ge", 0.5456, 0.0119, 0.5823], ["Ge", 0.3453, 0.1824, 0.1922], ["Ge", 0.4257, 0.9631, 0.798], ["O", 0.3363, 0.4084, 0.5393], ["Ge", 0.2072, 0.7894, 0.0041], ["O", 0.5504, 0.3407, 0.4276], ["O", 0.3635, 0.6836, 0.2854], ["O", 0.3427, 0.1791, 0.6046], ["O", 0.5891, 0.0744, 0.0933], ["O", 0.2259, 0.8542, 0.3705], ["O", 0.9278, 0.9865, 0.938], ["Ge", 0.0945, 0.5705, 0.3429], ["O", 0.4865, 0.9451, 0.2815], ["Ge", 0.009, 0.2701, 0.6869], ["Al", 0.7703, 0.5518, 0.1631], ["Ge", 0.5777, 0.82, 0.9848], ["O", 0.7283, 0.5301, 0.7385], ["O", 0.5262, 0.4641, 0.871], ["O", 0.2234, 0.2671, 0.1816], ["N", 0.5471, 0.7022, 0.9008], ["O", 0.6557, 0.1725, 0.295], ["O", 0.9658, 0.2023, 0.5251], ["Al", 0.3966, 0.1772, 0.7453], ["O", 0.022, 0.2335, 0.227], ["O", 0.48, 0.9362, 0.9384], ["O", 0.9238, 0.7536, 0.8953], ["O", 0.6641, 0.9367, 0.5591], ["O", 0.0755, 0.649, 0.7207], ["O", 0.8708, 0.6415, 0.1134], ["Ge", 0.259, 0.2849, 0.5487], ["O", 0.7278, 0.2107, 0.5274], ["N", 0.2947, 0.796, 0.1204], ["O", 0.1966, 0.2361, 0.9386], ["Ge", 0.4179, 0.7059, 0.1449], ["Al", 0.7682, 0.0718, 0.2524], ["O", 0.4923, 0.5551, 0.4377], ["O", 0.1658, 0.911, 0.9231], ["Al", 0.2038, 0.3277, 0.8201], ["O", 0.5297, 0.106, 0.4658], ["O", 0.6635, 0.2916, 0.7851], ["N", 0.0356, 0.5457, 0.9455], ["O", 0.3399, 0.0915, 0.067], ["O", 0.1157, 0.0808, 0.0569], ["Al", 0.4741, 0.0693, 0.0123], ["Al", 0.129, 0.3057, 0.3002], ["O", 0.5202, 0.4249, 0.6602], ["Ge", 0.6223, 0.2189, 0.4304], ["Al", 0.3536, 0.6202, 0.4231], ["Al", 0.621, 0.6255, 0.4031], ["Al", 0.9424, 0.0116, 0.7209], ["N", 0.8409, 0.7523, 0.6471], ["O", 0.666, 0.5299, 0.0558], ["O", 0.4696, 0.2538, 0.1765], ["Ge", 0.1424, 0.5882, 0.8383], ["Al", 0.8471, 0.2943, 0.5269], ["O", 0.6422, 0.2907, 0.0285], ["O", 0.4288, 0.9406, 0.5119], ["Ge", 0.8321, 0.5297, 0.4141], ["O", 0.0596, 0.7803, 0.0445], ["N", 0.5069, 0.0628, 0.7163], ["O", 0.2288, 0.689, 0.9014], ["O", 0.8271, 0.4069, 0.9147], ["O", 0.3331, 0.1126, 0.3183], ["Al", 0.2231, 0.0865, 0.9599], ["Ge", 0.9892, 0.7548, 0.6636], ["O", 0.7118, 0.8764, 0.9682], ["O", 0.7309, 0.5678, 0.3033], ["O", 0.6047, 0.7174, 0.6599], ["Ge", 0.601, 0.8616, 0.2542], ["O", 0.608, 0.7591, 0.3579], ["O", 0.0806, 0.4411, 0.2817], ["Ge", 0.7835, 0.9828, 0.9046], ["Ge", 0.1382, 0.8859, 0.4808], ["O", 0.2219, 0.9073, 0.6003], ["O", 0.9928, 0.3119, 0.0407], ["N", 0.407, 0.8317, 0.7326], ["O", 0.728, 0.5896, 0.5064], ["O", 0.7233, 0.935, 0.2347], ["O", 0.1577, 0.2939, 0.6664], ["O", 0.2145, 0.5767, 0.4246]]}, "structure_after_r2scan": {"lattice_angstrom": [[11.776, -0.025, 0.097], [-0.025, 12.133, 0.183], [0.097, 0.183, 11.92]], "sites_fractional": [["O", 0.3633, 0.7167, 0.5316], ["O", 0.0863, 0.0178, 0.4338], ["O", 0.1125, 0.6751, 0.2504], ["Ge", 0.6378, 0.215, 0.8938], ["Ge", 0.9537, 0.071, 0.4622], ["Al", 0.4267, 0.0213, 0.3811], ["Al", 0.7305, 0.4038, 0.0229], ["O", 0.8962, 0.3473, 0.649], ["N", 0.5534, 0.7815, 0.1307], ["O", 0.043, 0.7876, 0.525], ["Ge", 0.9622, 0.6589, 0.0046], ["Al", 0.6143, 0.2012, 0.1499], ["Ge", 0.4918, 0.7075, 0.7595], ["Ge", 0.9701, 0.4089, 0.9293], ["O", 0.0223, 0.8849, 0.7494], ["O", 0.8624, 0.0662, 0.3565], ["Al", 0.6303, 0.4369, 0.7597], ["O", 0.7496, 0.1229, 0.9058], ["Al", 0.7312, 0.6491, 0.6531], ["O", 0.4968, 0.1679, 0.8959], ["O", 0.3151, 0.0656, 0.8379], ["Al", 0.405, 0.4598, 0.7688], ["Al", 0.8959, 0.2812, 0.1632], ["O", 0.9606, 0.5896, 0.4165], ["Al", 0.5371, 0.5673, 0.9785], ["Ge", 0.3473, 0.8377, 0.5934], ["Al", 0.4812, 0.4273, 0.5199], ["Ge", 0.0151, 0.8676, 0.9069], ["O", 0.2358, 0.4751, 0.8149], ["O", 0.0003, 0.1358, 0.7467], ["O", 0.8085, 0.4038, 0.1518], ["O", 0.045, 0.3491, 0.819], ["Al", 0.108, 0.2224, 0.0862], ["O", 0.4317, 0.5796, 0.0827], ["O", 0.7957, 0.1762, 0.1497], ["O", 0.1859, 0.2652, 0.4296], ["O", 0.8014, 0.9686, 0.7554], ["Al", 0.7839, 0.8944, 0.6249], ["O", 0.3966, 0.6022, 0.7415], ["O", 0.828, 0.3873, 0.4204], ["O", 0.3563, 0.3154, 0.7842], ["O", 0.9045, 0.9843, 0.5781], ["Al", 0.2289, 0.7613, 0.2602], ["Ge", 0.5449, 0.0122, 0.5823], ["Ge", 0.3479, 0.1822, 0.1915], ["Ge", 0.42, 0.9623, 0.7985], ["O", 0.3366, 0.4058, 0.538], ["Ge", 0.2067, 0.7844, 0.0031], ["O", 0.5535, 0.3417, 0.4301], ["O", 0.3624, 0.6848, 0.2889], ["O", 0.3456, 0.1806, 0.6102], ["O", 0.5923, 0.0761, 0.088], ["O", 0.2257, 0.8559, 0.3648], ["O", 0.9289, 0.9812, 0.9355], ["Ge", 0.0969, 0.5663, 0.3474], ["O", 0.4876, 0.9448, 0.2813], ["Ge", 0.0091, 0.2694, 0.6926], ["Al", 0.7652, 0.5463, 0.1652], ["Ge", 0.5753, 0.8202, 0.9847], ["O", 0.7297, 0.536, 0.7395], ["O", 0.5254, 0.4679, 0.8727], ["O", 0.2241, 0.2657, 0.1816], ["N", 0.5442, 0.7047, 0.9033], ["O", 0.653, 0.1685, 0.2954], ["O", 0.9657, 0.2016, 0.5174], ["Al", 0.4019, 0.1792, 0.7499], ["O", 0.019, 0.2368, 0.2308], ["O", 0.4776, 0.9365, 0.9388], ["O", 0.9219, 0.7503, 0.8929], ["O", 0.6657, 0.9401, 0.5573], ["O", 0.0817, 0.6535, 0.7184], ["O", 0.8696, 0.6325, 0.1127], ["Ge", 0.2615, 0.2825, 0.5493], ["O", 0.7255, 0.2043, 0.5262], ["N", 0.2947, 0.793, 0.1183], ["O", 0.1974, 0.2396, 0.9408], ["Ge", 0.4177, 0.704, 0.1473], ["Al", 0.7671, 0.0697, 0.2519], ["O", 0.4913, 0.5564, 0.4396], ["O", 0.1641, 0.9063, 0.9244], ["Al", 0.2056, 0.3284, 0.819], ["O", 0.5251, 0.1067, 0.4651], ["O", 0.6636, 0.2985, 0.7801], ["N", 0.0375, 0.5438, 0.9425], ["O", 0.3422, 0.0942, 0.0677], ["O", 0.1132, 0.0841, 0.0602], ["Al", 0.4762, 0.0683, 0.0088], ["Al", 0.13, 0.3042, 0.3018], ["O", 0.5201, 0.4336, 0.6604], ["Ge", 0.6203, 0.2181, 0.4288], ["Al", 0.3525, 0.6225, 0.4285], ["Al", 0.6208, 0.6275, 0.4047], ["Al", 0.9463, 0.0105, 0.7177], ["N", 0.8408, 0.7562, 0.6478], ["O", 0.6624, 0.528, 0.0571], ["O", 0.4743, 0.2528, 0.175], ["Ge", 0.1476, 0.5897, 0.836], ["Al", 0.8453, 0.2886, 0.5273], ["O", 0.6435, 0.2894, 0.0226], ["O", 0.4304, 0.9388, 0.5124], ["Ge", 0.8294, 0.528, 0.4183], ["O", 0.0572, 0.77, 0.0433], ["N", 0.5059, 0.0596, 0.7164], ["O", 0.233, 0.6859, 0.9026], ["O", 0.8262, 0.4112, 0.9147], ["O", 0.3333, 0.1097, 0.3173], ["Al", 0.2239, 0.0926, 0.9643], ["Ge", 0.9908, 0.7575, 0.6628], ["O", 0.7094, 0.8806, 0.9674], ["O", 0.7281, 0.5654, 0.306], ["O", 0.6022, 0.7215, 0.6604], ["Ge", 0.6014, 0.8609, 0.2531], ["O", 0.6089, 0.7592, 0.3586], ["O", 0.0853, 0.4397, 0.2873], ["Ge", 0.7837, 0.986, 0.9019], ["Ge", 0.1376, 0.889, 0.4751], ["O", 0.2196, 0.9086, 0.5954], ["O", 0.9918, 0.3134, 0.0424], ["N", 0.4014, 0.833, 0.735], ["O", 0.7272, 0.5929, 0.5086], ["O", 0.7252, 0.935, 0.232], ["O", 0.1586, 0.2945, 0.6673], ["O", 0.2133, 0.5747, 0.4333]]}, "run_times": ["r²SCAN and HSE06 on the channel's crystal in our DFT code (4 atoms): 11 s on 16 vCPUs (Intel Xeon).", "melt, quench and vibrations of the glass with PET-MAD, 6 runs (123 atoms): 3,358 to 3,711 s each on 4 vCPUs (AMD EPYC).", "r²SCAN relaxation of the glass in our DFT code, 6 runs (123 atoms): 245 to 527 s each on 16 vCPUs (AMD EPYC, Intel Xeon).", "levels of the glass in our DFT code, once with HSE06 and twice with dielectric-dependent PBE0, 6 runs (123 atoms): 474 to 824 s each on 16 vCPUs (AMD EPYC, Intel Xeon).", "melt and quench of the insulator on the channel with PET-MAD, 10 runs (304 atoms): 665 to 2,648 s each on 16 vCPUs (AMD EPYC, Intel Xeon).", "r²SCAN relaxation of the stack in our DFT code, 10 runs (394 atoms): 432 to 2,229 s each on 16 vCPUs (AMD EPYC, Intel Xeon)."]}